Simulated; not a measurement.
{"material": "amorphous Sb₂₅Ag₇Ge₇Se₆₁", "nominal_atomic_percent": {"Ag": 7.0, "Ge": 7.0, "Sb": 25.0, "Se": 61.0}, "how_its_cells_were_made": "The learned potential PET-MAD-S 1.6 cooled 6 melts of about 100 atoms (starting temperature 1100 to 1200 K) at 8.5 to 9.5 K/ps, under 1 GPa and with its pressure corrected to DFT's, to 45% of their starting temperature, and then to 300 K in a few ps. VASP, in r²SCAN+rVV10 without spin, then relaxed each glass's atoms and volume at 0 K. The melts were cooled under a load, which was chosen to bring six trial glasses near their measured densities. So fast a quench leaves more disorder than a real glass has, and the composition may really crystallise or unmix.", "cell": "Number 4 of 6. One cell's values scatter about the glass's.", "atoms_in_the_cell": {"Ag": 7, "Ge": 7, "Sb": 25, "Se": 61}, "structure": {"method": "A learned potential's quench, last relaxed in r²SCAN+rVV10 by our DFT code.", "cubic_cell_side_angstrom": 14.419, "positions_angstrom": {"Ag": [[12.86, 1.81, 2.51], [10.82, 7.57, 0.4], [11.19, 6.88, 5.05], [6.89, 5.68, 8.4], [6.46, 3.54, 6.3], [9.65, 9.73, 8.37], [1.46, 2.42, 12.6]], "Ge": [[8.19, 3.7, 10.77], [3.99, 4.86, 13.98], [1.7, 9.85, 4.48], [13.21, 12.52, 12.6], [9.85, 4.0, 7.33], [3.77, 7.28, 5.73], [5.28, 6.21, 2.6]], "Sb": [[8.25, 1.11, 1.12], [5.75, 11.12, 12.38], [12.61, 12.08, 5.79], [3.47, 1.83, 8.84], [13.81, 8.98, 7.52], [8.82, 13.12, 4.26], [4.16, 12.64, 7.4], [13.85, 2.37, 6.72], [8.46, 14.0, 12.06], [5.32, 1.85, 12.36], [12.69, 6.21, 9.63], [14.02, 14.24, 9.43], [0.94, 12.64, 2.12], [1.86, 6.09, 4.34], [11.26, 9.64, 11.07], [9.39, 3.34, 4.28], [7.89, 7.73, 12.09], [2.3, 6.95, 9.27], [0.64, 6.51, 13.02], [12.13, 1.37, 12.54], [5.68, 9.41, 9.07], [2.69, 12.35, 13.35], [8.03, 10.85, 0.91], [13.4, 5.19, 2.12], [9.52, 9.1, 3.84]], "Se": [[12.19, 0.68, 7.64], [5.46, 10.54, 0.48], [1.76, 1.84, 3.58], [3.14, 0.64, 11.75], [13.27, 5.06, 11.95], [10.3, 4.04, 9.65], [4.29, 6.08, 7.75], [13.54, 14.23, 14.17], [1.22, 10.73, 0.44], [8.07, 7.73, 9.51], [7.54, 10.83, 3.67], [2.85, 9.33, 6.53], [3.62, 1.25, 4.85], [6.3, 14.16, 13.59], [14.18, 0.88, 4.5], [8.39, 10.84, 12.41], [10.26, 11.08, 6.05], [0.39, 5.76, 8.01], [4.53, 5.0, 11.63], [12.26, 10.46, 13.31], [2.57, 14.15, 0.77], [1.66, 0.3, 7.73], [3.69, 11.24, 9.5], [11.01, 10.4, 2.15], [8.88, 1.97, 6.51], [13.98, 2.12, 10.72], [13.55, 7.31, 0.59], [2.34, 4.8, 10.72], [2.01, 8.19, 2.81], [4.86, 2.81, 0.35], [7.49, 11.37, 9.09], [5.04, 8.71, 11.54], [9.85, 13.84, 14.23], [13.31, 11.43, 8.23], [6.89, 3.11, 3.46], [10.61, 7.39, 12.12], [2.69, 11.89, 3.92], [13.7, 9.81, 4.67], [8.47, 8.25, 1.41], [3.84, 3.08, 6.35], [7.3, 5.05, 2.15], [0.83, 12.22, 11.42], [8.54, 5.66, 6.27], [10.25, 1.19, 2.98], [7.52, 5.17, 12.55], [6.94, 13.8, 2.51], [4.73, 6.98, 0.39], [11.02, 5.9, 2.7], [5.44, 0.2, 8.44], [9.08, 2.15, 12.38], [11.07, 12.65, 2.88], [3.6, 4.63, 3.14], [13.69, 8.58, 10.34], [6.55, 3.22, 9.23], [5.7, 7.73, 4.39], [6.58, 11.62, 6.92], [11.98, 4.25, 6.2], [11.61, 13.55, 11.08], [11.46, 7.94, 7.39], [12.76, 3.32, 0.49], [1.65, 4.4, 14.3]]}}, "density": {"method": "The volume that VASP's r²SCAN+rVV10 gave after the learned potential's quench.", "known_error": "It was about 4% under the measured density in 32 chalcogenide glasses and films.", "g_per_cm3": 5.05}, "thermal_conductivity": {"method": "Calculated by the harmonic theory of Allen and Feldman, in r²SCAN+rVV10 without spin, by our plane-wave PAW DFT code. That relaxed the cell's atoms again at its volume, to 0.003 eV/Å, and found its force constants by perturbation theory, at 420 eV and Γ. They were interpolated to 4×4×4 wavevectors, with the long-ranged forces of the Born charges. A mode's diffusivity sums its couplings to the others by the heat flux, and we gave that sum's delta function a Gaussian's standard deviation of 0.34 meV, which is four spacings of the lower half of the modes. The modes have Bose–Einstein statistics, and the structure is frozen at every temperature. Anharmonicity, the long free paths of sound waves, any electrons' heat and a film's interfaces are left out.", "known_error": "It usually reads low, and it failed its check on changes. For about 35 chalcogenide glasses and films at room temperature, it gave a median of about 0.75 of the measured value, and 0.6 to 1.15 for eight in ten. Most bulk selenides read about 0.7, as did Ge₂Sb₂Te₅, the best-measured film, while one laboratory's films and two Te-rich glasses mostly read high. It followed the changes among bulk Ge–Ga–Se glasses, but among like tellurides it did worse than assuming none. Other temperatures are unchecked, and many such glasses soften or crystallise below 600 K.", "cautions": ["Some of these results are doubtful; see the notes after them."], "at_300_k_w_per_m_k": 0.163, "along_x_y_and_z_at_300_k_w_per_m_k": [0.148, 0.163, 0.178], "by_temperature_w_per_m_k": {"100 K": 0.147, "150 K": 0.156, "200 K": 0.16, "250 K": 0.162, "300 K": 0.163, "400 K": 0.164, "500 K": 0.165, "600 K": 0.165}, "notes_on_the_results": {"cautions": ["In this cell, some interpolated modes away from Γ are imaginary, and are left out."]}}, "dielectric_response": {"method": "Perturbation theory in r²SCAN+rVV10 by our DFT code, on one shifted k-point, with the ions' part from the harmonic modes at Γ. One soft mode can dominate that part in a cell.", "known_error": "These weren't checked against measurements, and defect levels in a quenched cell's gap can inflate them. In 99 chalcogenide cells the electronic constant was a median 6% above that of a method in VASP, and the static one 9%. In this cell, the program warned that the k-points may be too few for this response.", "electronic_dielectric_constant": 9.36, "static_dielectric_constant": 20.6, "mean_born_charges_e": {"Ag": 1.05, "Ge": 2.6, "Sb": 3.09, "Se": -1.69}}, "run_times": ["r²SCAN+rVV10 relaxation, perturbation theory with a field and Allen–Feldman sums in our DFT code (100 atoms): 4,065 s on 16 vCPUs (AMD EPYC)."]}